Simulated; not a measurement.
{"formula": "YbS2Cl2", "space_group": "P-1", "property": "Bader charges", "method": {"name": "r²SCAN+rVV10, with Bader's analysis of the density", "program": "our DFT code", "known_error": "In our tests on over 100 crystals, our DFT code's and VASP's mean charges of an element differed by 0.01 e in the median, and by about 0.3 e at most, in perchlorates, where our DFT code's match a calculation with all the electrons."}, "notes": ["Sites are numbered by element in the order of the structure's list, and are given only where an element's atoms differ by 0.05 e or more.", "A Bader charge is not an oxidation state: in a salt it's usually smaller, and in an alloy it also counts how the atoms share the space.", "Our own script averages the atoms' charges, and gives any maximum of the density on a bond between two like atoms of a non-metal or metalloid to those atoms.", "Electrons between the atoms, as in an electride, count as an atom's unless the density has a maximum there.", "The values leave out spin–orbit coupling.", "The remaining notes are on the crystal's structure and ground state.", "r²SCAN binds trivalent Yb too weakly, by about 0.6 eV for each Yb atom beyond its usual error, and divalent YbCl₂ by 0.4, in our tests against measurement. It also puts Yb's filled 4f levels too high, which narrows the gap of a compound of divalent Yb or closes it.", "r²SCAN+rVV10 can give a metal moments that are too large, or that the real one lacks, and can choose the wrong order."], "caution": "The crystal's structure or ground state is in some doubt; see the notes after the results.", "structure": {"cell": {"a": 4.308, "b": 6.748, "c": 8.44, "alpha": 88.92, "beta": 83.95, "gamma": 90.03}, "sites": [["Yb", "2i", 0.2264, 0.2495, 0.1027], ["S", "2i", 0.1936, 0.7934, 0.4396], ["S", "2i", 0.208, 0.1967, 0.4369], ["Cl", "2i", 0.281, -0.0017, 0.8483], ["Cl", "2i", 0.2826, 0.5025, 0.8406]], "relaxed_in": "r²SCAN+rVV10", "starting_structure": "a calculated one from the Alexandria database"}, "values": {"mean_charges_e": {"Yb": 1.78, "S": -0.13, "Cl": -0.77}, "charges_of_unlike_sites_e": {"S1": -0.04, "S2": -0.22}, "mean_basin_volumes_Å3": {"Yb": 15.5, "S": 24.7, "Cl": 28.5}}, "ground_state": {"method": "r²SCAN+rVV10", "program": "our DFT code", "energy_above_hull_meV_per_atom": 90, "magnetic_order": "ferromagnetic", "kind_of_order_is_decided_in_this_method": false}, "notes_on_the_results": {"notes": ["The remaining notes are on the crystal's structure and ground state.", "The crystal's relaxation moved far from the starting structure.", "The magnetic order is undecided, since the lowest states are too close to rank with confidence.", "With an open 4f shell on Yb, the crystal may really have a gap: in our tests r²SCAN left none in NaYbS₂, to which HSE06 gave 2.2 eV.", "Spin–orbit coupling takes the ground state's largest spin moment from 0.32 to 0.22 μB."]}, "run_times": {"this_property": ["Our DFT code, r²SCAN+rVV10 single point with Bader charges (10 atoms, 384 k-points, spin-polarised): 2.8 min on 16 vCPUs (Intel Xeon)."]}}